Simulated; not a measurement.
{"material": "amorphous As₃₈Se₃₇Te₂₅", "nominal_atomic_percent": {"As": 38.0, "Se": 37.0, "Te": 25.0}, "how_its_cells_were_made": "A learned potential (a NEP) cooled 6 melts of about 100 atoms (starting temperature 1200 K) at 0.7 K/ps, under 0.3 GPa, and another, PET-MAD, annealed them. VASP, in r²SCAN+rVV10 without spin, then relaxed each glass's atoms and volume at 0 K. The melts were cooled under a load, which was chosen to bring six trial glasses near their measured densities. So fast a quench leaves more disorder than a real glass has, and the composition may really crystallise or unmix.", "cell": "Number 4 of 6. One cell's values scatter about the glass's.", "atoms_in_the_cell": {"As": 38, "Se": 37, "Te": 25}, "structure": {"method": "A learned potential's quench, last relaxed in r²SCAN+rVV10 by our DFT code.", "cubic_cell_side_angstrom": 14.583, "positions_angstrom": {"As": [[1.81, 6.76, 10.86], [11.31, 2.06, 11.05], [1.79, 12.62, 6.6], [2.18, 5.02, 1.01], [4.64, 8.04, 12.9], [10.96, 2.28, 0.28], [3.48, 2.5, 11.54], [4.04, 0.37, 6.17], [1.0, 0.38, 9.43], [12.49, 10.99, 4.97], [8.38, 12.27, 8.74], [0.94, 10.39, 0.5], [9.66, 5.1, 3.28], [6.38, 0.76, 0.24], [6.78, 2.22, 7.89], [11.63, 10.68, 11.04], [8.68, 11.15, 5.1], [5.78, 9.56, 1.23], [9.88, 3.32, 7.85], [4.21, 6.93, 8.64], [14.11, 9.45, 3.74], [3.76, 8.2, 0.68], [0.97, 14.19, 0.23], [14.17, 0.65, 2.07], [9.59, 8.55, 13.42], [6.42, 13.78, 8.24], [6.22, 5.16, 10.74], [14.0, 7.52, 0.38], [13.57, 13.22, 4.47], [8.12, 8.2, 3.57], [5.25, 11.98, 9.56], [7.18, 2.71, 2.99], [8.28, 12.12, 12.08], [12.48, 7.01, 11.37], [3.99, 2.08, 2.71], [1.72, 4.13, 8.62], [3.02, 9.32, 5.97], [13.33, 6.76, 9.01]], "Se": [[9.94, 12.06, 6.93], [8.09, 9.67, 11.83], [6.3, 7.36, 9.73], [14.44, 5.87, 12.14], [2.49, 8.76, 11.97], [8.93, 1.15, 7.28], [7.49, 5.91, 4.01], [5.54, 2.25, 5.82], [1.83, 3.21, 2.61], [10.62, 0.77, 12.99], [7.82, 4.43, 7.38], [2.99, 11.4, 14.17], [5.62, 13.07, 6.1], [0.77, 6.6, 2.18], [2.31, 12.55, 8.87], [2.17, 0.19, 11.6], [13.15, 9.15, 12.19], [8.57, 8.83, 5.85], [13.39, 2.57, 0.75], [6.82, 10.45, 8.53], [3.66, 9.26, 8.32], [10.2, 10.5, 0.14], [9.43, 2.79, 3.88], [6.91, 0.36, 2.69], [0.85, 10.34, 6.34], [0.68, 8.1, 9.22], [3.68, 2.77, 9.16], [1.68, 3.21, 6.35], [1.25, 10.93, 2.82], [9.31, 3.16, 10.25], [3.07, 0.21, 3.96], [5.94, 9.22, 3.6], [12.7, 9.08, 1.77], [5.93, 12.48, 11.88], [14.22, 13.71, 6.79], [4.0, 1.23, 0.47], [10.55, 11.02, 3.55]], "Te": [[13.29, 4.75, 4.3], [4.49, 5.43, 12.71], [12.03, 13.74, 1.76], [10.01, 9.08, 9.74], [12.06, 8.69, 7.69], [13.93, 12.27, 14.02], [11.45, 0.14, 4.36], [7.7, 6.99, 14.44], [11.64, 6.38, 0.71], [7.43, 3.15, 0.35], [11.26, 0.03, 9.33], [11.47, 4.4, 13.36], [13.54, 13.7, 10.63], [0.36, 1.56, 13.17], [4.52, 11.89, 1.52], [14.44, 2.87, 9.88], [5.91, 1.88, 11.84], [2.18, 6.85, 5.66], [13.09, 11.19, 8.93], [4.45, 6.0, 1.93], [13.91, 2.45, 5.71], [8.26, 12.12, 0.14], [4.79, 6.25, 6.15], [8.44, 5.47, 12.2], [11.07, 6.0, 5.32]]}}, "density": {"method": "The volume that VASP's r²SCAN+rVV10 gave after the learned potential's quench.", "known_error": "It was about 4% under the measured density in 32 chalcogenide glasses and films.", "g_per_cm3": 4.8}, "thermal_conductivity": {"method": "Calculated by the harmonic theory of Allen and Feldman, in r²SCAN+rVV10 without spin, by our plane-wave PAW DFT code. That relaxed the cell's atoms again at its volume, to 0.003 eV/Å, and found its force constants by perturbation theory, at 300 eV and Γ. They were interpolated to 4×4×4 wavevectors, with the long-ranged forces of the Born charges. A mode's diffusivity sums its couplings to the others by the heat flux, and we gave that sum's delta function a Gaussian's standard deviation of 0.35 meV, which is four spacings of the lower half of the modes. The modes have Bose–Einstein statistics, and the structure is frozen at every temperature. Anharmonicity, the long free paths of sound waves, any electrons' heat and a film's interfaces are left out.", "known_error": "It usually reads low, and it failed its check on changes. For about 35 chalcogenide glasses and films at room temperature, it gave a median of about 0.75 of the measured value, and 0.6 to 1.15 for eight in ten. Most bulk selenides read about 0.7, as did Ge₂Sb₂Te₅, the best-measured film, while one laboratory's films and two Te-rich glasses mostly read high. It followed the changes among bulk Ge–Ga–Se glasses, but among like tellurides it did worse than assuming none. Other temperatures are unchecked, and many such glasses soften or crystallise below 600 K.", "at_300_k_w_per_m_k": 0.134, "along_x_y_and_z_at_300_k_w_per_m_k": [0.14, 0.123, 0.139], "by_temperature_w_per_m_k": {"100 K": 0.123, "150 K": 0.129, "200 K": 0.132, "250 K": 0.133, "300 K": 0.134, "400 K": 0.135, "500 K": 0.135, "600 K": 0.135}}, "dielectric_response": {"method": "Perturbation theory in r²SCAN+rVV10 by our DFT code, on one shifted k-point, with the ions' part from the harmonic modes at Γ. One soft mode can dominate that part in a cell.", "known_error": "These weren't checked against measurements, and defect levels in a quenched cell's gap can inflate them. In 99 chalcogenide cells the electronic constant was a median 6% above that of a method in VASP, and the static one 9%.", "electronic_dielectric_constant": 10.3, "static_dielectric_constant": 15.8, "mean_born_charges_e": {"As": 1.5, "Se": -1.37, "Te": -0.25}}, "run_times": ["r²SCAN+rVV10 relaxation, perturbation theory with a field and Allen–Feldman sums in our DFT code (100 atoms): 1,288 s on 16 vCPUs (AMD EPYC)."]}